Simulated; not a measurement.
{"formula": "MgXe2", "space_group": "P4/nmm", "property": "relaxed structure and formation energy", "method": {"name": "r²SCAN+rVV10", "program": "dft", "known_error": "On layered crystals in our tests, it missed measured formation enthalpies by 0.08 eV per atom and volumes by 1.9% on average. Its competing phases and elements may have used any of our builds. Put on one zero, their energies agreed within 0.13 meV per atom in nine of ten, but about one magnetic run in fifty ended in another state."}, "notes": ["The values with spin–orbit coupling rest on a further run, with no atom moved. All the others leave it out.", "The hull is built from a list of measured and predicted phases of these elements, in the same method. Most of those were relaxed by a learned potential and then loosely by DFT, which in a few left the potential's cell as it was.", "The states at the Fermi level are averaged over about 0.1 eV.", "Our list of phases has no other structure of this formula, so none was compared."], "caution": "Some of these results are doubtful; see the notes after them.", "structure": {"origin_choice": 2, "cell": {"a": 3.944, "c": 18.958}, "sites": [["Mg", "2c", 0.25, 0.25, 0.0339], ["Xe", "2c", 0.25, 0.25, 0.4133], ["Xe", "2c", 0.25, 0.25, 0.7604]], "relaxed_in": "r²SCAN+rVV10", "before_relaxation": {"source": "a calculated one from the Open Quantum Materials Database", "space_group": "P4/nmm", "origin_choice": 2, "cell": {"a": 4.369, "c": 19.698}, "sites": [["Mg", "2c", 0.25, 0.25, 0.0021], ["Xe", "2c", 0.25, 0.25, 0.4055], ["Xe", "2c", 0.25, 0.25, 0.7837]]}}, "values": {"formation_energy_eV_per_atom": 0.192, "energy_above_hull_meV_per_atom": 306, "cohesive_energy_eV_per_atom": 0.41, "band_gap_eV": 0.0, "states_at_fermi_level_per_eV_per_atom": 0.19, "unenhanced_sommerfeld_coefficient_mJ_per_K2_per_mol_of_atoms": 0.45, "density_g_per_cm3": 3.23, "volume_Å3_per_atom": 49.14, "magnetic_order": "none", "formation_energy_with_spin_orbit_eV_per_atom": 0.187, "band_gap_with_spin_orbit_eV": 0.0, "states_at_fermi_level_with_spin_orbit_per_eV_per_atom": 0.19, "dimensions_of_bonding": 2, "is_polar": false, "nearest_neighbours_Å": {"Mg–Mg": 3.07, "Xe–Xe": 3.94}, "neighbours": {"Mg": "4 Mg at 3.07 Å", "Xe1": "4 Xe at 3.94 Å", "Xe2": "4 Xe at 3.94 Å"}, "lowest_mixture_of_other_formulas": [{"formula": "Xe", "space_group": "P6_3/mmc", "share_of_atoms": 0.667, "formation_energy_eV_per_atom": -0.171, "structure_is_from": "the Materials Project"}, {"formula": "Mg", "share_of_atoms": 0.333}], "energy_above_that_mixture_meV_per_atom": 306}, "notes_on_the_results": {"notes": ["DFT reaches this structure both by itself and after a learned potential has taken the relaxation's first steps. No distortion of lower symmetry was looked for, except any that an order of spins or orbitals brings, so the crystal may be unstable against one.", "A label such as Xe1 counts that element's sites, in the structure's order.", "The crystal's relaxation moved far from the starting structure.", "The strongest bonds, judged by their lengths, form layers and single Xe atoms, and the shortest contact between those is Xe–Xe at 3.94 Å. That joins two of one kind of part, and not parts of different kinds.", "The formation energy is relative to hcp Mg and Xe atoms.", "No moments survive from a start with parallel spins.", "It has no gap, as the valence and conduction bands overlap, by at least 0.45 eV.", "With spin–orbit coupling it has no gap, as the valence and conduction bands overlap by at least 0.45 eV. Without it there is none, as they overlap by at least 0.45 eV. The two overlaps come from different k-points, so a change in them needn't all be the coupling's."]}, "run_times": {"relaxation_and_ground_state": ["The learned potential PET-MAD, first guess at the structure, which DFT may not use (6 atoms): 15 s on 4 vCPUs (AMD EPYC).", "r²SCAN+rVV10 single point, 4 runs (6 atoms): from 9 s (128 k-points, light settings) to 18 s (128 k-points, spin-polarised, light settings) on 4 vCPUs (Intel Xeon), summing to 58 s.", "r²SCAN+rVV10 relaxation, 3 runs (6 atoms): from 7 s (243 k-points, 10 steps) to 46 s (324 k-points, 7 steps) on 16 vCPUs, summing to 63 s.", "r²SCAN+rVV10 relaxation, 4 runs (6 atoms): from 7 s (50 k-points, 2 steps) to 41 s (128 k-points, 9 steps) on 4 vCPUs (Intel Xeon), summing to 78 s.", "r²SCAN+rVV10 single point with band energies, 2 runs (6 atoms, 196 k-points): 5 s (bands at 257 k-points) and 6 s (bands at 111 k-points) on 16 vCPUs.", "r²SCAN+rVV10 single point with band energies, 2 runs (6 atoms, 196 k-points, bands at 26 k-points): 16 to 21 s each on 4 vCPUs (Intel Xeon).", "r²SCAN+rVV10 single point with density of states (6 atoms, 98 k-points, 784-point k-mesh for the density of states): 23 s on 4 vCPUs (Intel Xeon).", "r²SCAN+rVV10+SOC single point with density of states (6 atoms, 98 k-points, 784-point k-mesh for the density of states): 6 s on 16 vCPUs (AMD EPYC).", "r²SCAN+rVV10+SOC single point with band energies (6 atoms, 98 k-points, bands at 13 k-points): 10 s on 16 vCPUs (Intel Xeon).", "Together these used 38 vCPU-minutes."]}}